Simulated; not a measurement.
{"formula": "MgCuBi", "space_group": "F-43m", "property": "orbital make-up of the electronic states", "method": {"name": "r²SCAN, with Löwdin's projections of the states", "program": "our DFT code", "known_error": "In our tests on 61 crystals, our DFT code and VASP agreed within 0.05 eV on a centre and 1 point on a share nine times in ten, but another choice of orbitals often changes a share by 10 to 60% of itself, and typically moves a centre by 0.1 eV, or by 0.3 for an early metal's d and 0.7 for a metal's p."}, "notes": ["Our DFT code projects the states on free atoms' orbitals, made orthogonal by Löwdin's method, and our own script averages over energy, so counts and shares are approximate.", "A shell's centre is the mean energy of the middle 80% of its filled states, over all its element's atoms, and its marks are the means around their 10% and 90% points. Its count includes its share of the bonds, so a formally empty shell has one too.", "Energies are from the Fermi level, and states are counted down to −12 eV, or −17 for Bi 6s and Bi 6p. A shell may have gaps between its marks, so its centre is a mean and needn't be a level. Weight in a distant band can pull a mark far out, and the centre too.", "Densities of states are of both spins, and are converged to about 5%, except beside narrow peaks and in dips. Those at the Fermi level are averaged over about 0.1 eV, so beside a steep edge they take in its tail.", "These states are calculated without spin–orbit coupling, which would split Bi 6p."], "caution": "Some of these results are doubtful; see the notes after them.", "values": {"filled_shells": {"Cu 3d": {"electrons_per_atom": 9.8, "centre_eV": -3.74, "lower_mark_eV": -4.3, "upper_mark_eV": -2.9}, "Bi 6s": {"electrons_per_atom": 1.8, "centre_eV": -11.63, "lower_mark_eV": -12.3, "upper_mark_eV": -7.0}, "Bi 6p": {"electrons_per_atom": 4.4, "centre_eV": -3.42, "lower_mark_eV": -5.9, "upper_mark_eV": -1.1}}, "states_at_the_fermi_level_per_eV_per_atom": 0.15, "mean_states_per_eV_per_atom_in_ranges_from_the_fermi_level": {"−1.5 to 0 eV": 0.25, "−0.3 to 0 eV": 0.15, "0 to 0.3 eV": 0.15, "0 to 1.5 eV": 0.3}, "shares_at_the_fermi_level_percent": {"Bi 6p": 43, "Cu 3d": 12, "Bi 6s": 3, "the rest": 42}, "states_at_the_fermi_level_per_eV_per_atom_of_its_element": {"Cu 3d": 0.054, "Bi 6s": 0.015, "Bi 6p": 0.19}}, "structure": {"cell": {"a": 6.36}, "sites": [["Mg", "4a", 0, 0, 0], ["Cu", "4c", 0.25, 0.25, 0.25], ["Bi", "4b", 0.5, 0.5, 0.5]], "relaxed_in": "r²SCAN", "starting_structure": "a calculated one from the Materials Project"}, "ground_state": {"method": "r²SCAN", "program": "our DFT code", "energy_above_hull_meV_per_atom": 29, "magnetic_order": "none"}, "notes_on_the_results": {"notes": ["Within 1.5 eV of the Fermi level the density of states, per eV and atom and averaged over about 0.1 eV, is highest (0.60) at +1.45 eV. Within 1.5 eV of the Fermi level it is lowest (0.14) at +0.30 eV.", "The rest of the states lies in shells that aren't named, such as most elements' outer s, or in no orbital, as between the atoms. At the Fermi level it is so large that the named shells are a poor description. Most metals' empty p shells aren't projected on, so their neighbours' counts and shares take in part of that weight."]}, "run_times": {"this_property": ["Our DFT code, r²SCAN single point with density of states (3 atoms, 10×10×10 k-mesh, 18×18×18 k-mesh for the density of states): 22 s on 4 vCPUs (AMD EPYC)."]}}